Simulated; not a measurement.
{"material": "amorphous Si₀.₇In₀.₃O₁.₈₅ on monolayer MoS₂", "family": "amorphous insulators on monolayer channels", "design": {"channel": "MoS2", "host": "Si", "guest": "In", "share": 0.3, "nitrogen": 0}, "what": "one periodic stack of amorphous Si₀.₇In₀.₃O₁.₈₅ and monolayer MoS₂, with two interfaces", "formula": "In14Mo12H8O89S24Si32", "method": "A stack is periodic, with one perfect trigonal prismatic sheet of 12 formula units between the two faces of a film of the insulator. The film was melted and quenched alone by the learned potential PET-MAD, with every mass set to 25 u, and four hydrogens on each face, which extra anions balance (two H₂O in an oxide). Restraints kept it within 21 Å, the anions apart, and each hydrogen on an anion near its face. That potential, with D3's dispersion, laid the sheet on the film and set the stack's height. Then r²SCAN+rVV10 relaxed its atoms for up to about eight steps at Γ, and r²SCAN at one other k-point lined up the sheet and the film's middle by the potentials at their atoms. The insulator's edges are medians over 6 cells of the glass alone, which PET-MAD quenched and r²SCAN relaxed. They are from PBE0 with 1/ε∞ of exact exchange, in one snapshot of PET-MAD's zero-point and 300 K vibrations. The sheet is cut from the 2H crystal, as r²SCAN+rVV10 relaxes that. Its edges are the free sheet's in HSE06, each moved as spin–orbit coupling moves r²SCAN's. The code is our DFT code, but for the crystal, the spin–orbit shifts and the glass's ε∞, which are VASP's.", "check_against_measurements": {"summary": "This method failed its check, against 20 barriers for holes by photoemission on MoS₂ and WS₂ of one or more layers. A change of insulator was 1.31 eV off (root mean square), where 0.5 was allowed and predicting no change gives 1.28. The values were 1.0 eV off, and the worst, one each of TiO₂ and ZnO, 2.5 eV. Three changes of channel on silica were 0.95 eV off, against 0.57. Six conduction edges by internal photoemission were from 0.4 eV too low to 1.4 eV too high. These figures are from before hydrogen was tethered to the anions in the melt. The channel's gap, which the barrier for electrons subtracts, is unchecked, as are the density, the permittivity and the bonds.", "properties": {}}, "caveats": ["The barriers rest on the dipoles of the film's faces, which the potential and the assumed amount of hydrogen set, and the standard errors leave that out. The potential feels no long-range field, and nothing keeps a film unpolarised. So a stack's barriers are for the film's middle, between faces whose own can differ by 2 eV. An insulator that is grown on a sheet may meet it quite differently, and its screening of the sheet's gap isn't included.", "A stack has a gap if r²SCAN gives it over 0.3 eV at its one k-point. The others are averaged in, and the mean is unsound if they are the majority.", "By our own rule, a cell is partly crystallised if its cations' strongest Bragg peak is over half a perfect crystal's. Glassy ones have 0.15 to 0.4 of it, and some lie between.", "The hybrid's gaps of these glasses can miss those of real films by about 2 eV either way. Silica's is 9.9 eV against a measured 8.9 (Afanas'ev and Stesmans, 2000).", "The quick quench leaves defects in some films, such as molecules of water, or silicon with under four anions."], "against_photoemission": "This very pair wasn't compared. In the check's SiO₂ on monolayer MoS₂, the insulator's conduction edge over the channel's valence edge is 1.41 eV above one group's measured value. In the check's SiO₂ on multilayer MoS₂, the insulator's conduction edge over the channel's valence edge is 0.97 eV above one group's measured value. This design may miss by another amount.", "this_stack": {"electron_barrier_ev": 0.493, "hole_barrier_ev": 3.796, "r2scan_gap_at_one_k_point_ev": 1.567}, "mean_of_all_stacks": {"electron_barrier_ev": 0.932, "hole_barrier_ev": 3.357, "percent_with_a_gap": 100.0}, "partly_crystallised": false, "strongest_bragg_peak_of_the_cations": 0.164, "closest_pair_across_without_hydrogen": {"atoms": "S–In", "angstrom": 2.92}, "hydrogens_on_no_anion": 0, "oxygens_with_two_or_more_hydrogens": 0, "silicons_with_under_four_anions": 0, "quench_ps": 14.4, "structure_from_learned_potential": {"lattice_angstrom": [[11.0, 0.0, 0.0], [-5.5, 9.526, 0.0], [0.0, 0.0, 27.464]], "sites_fractional": [["Mo", 0.194, 0.7041, 0.0526], ["S", 0.8613, 0.371, 0.9951], ["S", 0.8609, 0.372, 0.1082], ["Mo", 0.3605, 0.0379, 0.0527], ["S", 0.0284, 0.7039, 0.9955], ["S", 0.0259, 0.7036, 0.1086], ["Mo", 0.1938, 0.2035, 0.0523], ["S", 0.8614, 0.8708, 0.9946], ["S", 0.8598, 0.8698, 0.1079], ["Mo", 0.3602, 0.5363, 0.0525], ["S", 0.028, 0.2049, 0.9959], ["S", 0.0263, 0.2042, 0.1087], ["Mo", 0.528, 0.8713, 0.0531], ["S", 0.1944, 0.5379, 0.9958], ["S", 0.1938, 0.5371, 0.1093], ["Mo", 0.5269, 0.3695, 0.0515], ["S", 0.194, 0.0368, 0.9957], ["S", 0.1927, 0.0367, 0.1089], ["Mo", 0.6935, 0.7026, 0.0514], ["S", 0.3597, 0.3701, 0.9953], ["S", 0.3618, 0.3699, 0.1085], ["Mo", 0.8601, 0.0373, 0.0517], ["S", 0.5254, 0.7039, 0.9961], ["S", 0.5284, 0.7033, 0.1091], ["Mo", 0.6933, 0.2043, 0.0516], ["S", 0.3625, 0.8725, 0.9971], ["S", 0.3608, 0.8716, 0.1096], ["Mo", 0.8607, 0.5372, 0.0516], ["S", 0.5252, 0.2023, 0.995], ["S", 0.5275, 0.205, 0.1086], ["Mo", 0.0274, 0.87, 0.0518], ["S", 0.6937, 0.5357, 0.9949], ["S", 0.6935, 0.5365, 0.108], ["Mo", 0.0273, 0.3714, 0.0523], ["S", 0.6925, 0.0364, 0.9954], ["S", 0.6951, 0.0399, 0.1083], ["O", 0.8068, 0.0401, 0.3745], ["O", 0.8751, 0.0753, 0.8983], ["O", 0.094, 0.3328, 0.8829], ["O", 0.5969, 0.2706, 0.8678], ["O", 0.6451, 0.6772, 0.8966], ["O", 0.8281, 0.841, 0.2716], ["O", 0.5979, 0.7484, 0.5208], ["Si", 0.2478, 0.3707, 0.6403], ["In", 0.4704, 0.9974, 0.3208], ["O", 0.5679, 0.1921, 0.2839], ["Si", 0.357, 0.4449, 0.2654], ["O", 0.7168, 0.1658, 0.5796], ["Si", 0.9285, 0.2219, 0.8684], ["Si", 0.9444, 0.8002, 0.4449], ["In", 0.1995, 0.0837, 0.3862], ["O", 0.8896, 0.1727, 0.654], ["O", 0.119, 0.5574, 0.3494], ["O", 0.2941, 0.3783, 0.5831], ["O", 0.8521, 0.9944, 0.5057], ["O", 0.3686, 0.4737, 0.8731], ["Si", 0.7016, 0.0478, 0.4135], ["O", 0.4664, 0.7513, 0.8729], ["In", 0.1382, 0.5513, 0.4902], ["O", 0.2145, 0.5022, 0.806], ["O", 0.8414, 0.3032, 0.8724], ["O", 0.0922, 0.7629, 0.3036], ["Si", 0.1944, 0.7182, 0.3292], ["O", 0.2566, 0.4263, 0.312], ["Si", 0.5046, 0.6293, 0.8621], ["O", 0.7262, 0.9402, 0.2045], ["O", 0.3483, 0.9208, 0.6936], ["O", 0.7138, 0.3007, 0.759], ["Si", 0.8144, 0.858, 0.6175], ["Si", 0.2349, 0.6213, 0.6211], ["O", 0.0749, 0.3332, 0.5261], ["O", 0.9944, 0.9794, 0.8072], ["O", 0.7826, 0.7743, 0.4492], ["O", 0.0886, 0.8071, 0.7287], ["O", 0.2307, 0.4892, 0.4394], ["Si", 0.9352, 0.1218, 0.3361], ["O", 0.7814, 0.6305, 0.356], ["O", 0.8626, 0.1031, 0.2814], ["O", 0.73, 0.9442, 0.6043], ["O", 0.5366, 0.3988, 0.7612], ["O", 0.5047, 0.6987, 0.3518], ["O", 0.0432, 0.4093, 0.2636], ["Si", 0.9918, 0.1145, 0.6749], ["In", 0.4833, 0.2899, 0.4702], ["O", 0.8209, 0.457, 0.2967], ["O", 0.4104, 0.7061, 0.6234], ["Si", 0.5424, 0.1165, 0.561], ["O", 0.2173, 0.6217, 0.5619], ["Si", 0.4736, 0.0573, 0.6685], ["O", 0.6348, 0.9016, 0.4447], ["O", 0.0279, 0.1436, 0.7314], ["O", 0.3125, 0.1185, 0.8706], ["O", 0.0275, 0.5884, 0.8044], ["O", 0.1689, 0.4638, 0.643], ["O", 0.7786, 0.5912, 0.7966], ["Si", 0.1069, 0.4258, 0.3174], ["O", 0.3802, 0.4325, 0.6749], ["O", 0.7044, 0.6981, 0.6229], ["Si", 0.8353, 0.4871, 0.4506], ["In", 0.8318, 0.3055, 0.2571], ["In", 0.9517, 0.8232, 0.3213], ["Si", 0.4667, 0.7307, 0.2975], ["Si", 0.1853, 0.6252, 0.7886], ["O", 0.4264, 0.4141, 0.416], ["Si", 0.5537, 0.2618, 0.7513], ["O", 0.2737, 0.3841, 0.2149], ["O", 0.4493, 0.0723, 0.6106], ["Si", 0.1984, 0.7759, 0.701], ["In", 0.4334, 0.7739, 0.543], ["O", 0.563, 0.897, 0.2856], ["O", 0.2964, 0.8464, 0.3674], ["Si", 0.8515, 0.9784, 0.2431], ["Si", 0.1953, 0.2921, 0.5386], ["O", 0.2161, 0.656, 0.7312], ["O", 0.3462, 0.0939, 0.4407], ["O", 0.3551, 0.1274, 0.334], ["Si", 0.7388, 0.0824, 0.6283], ["O", 0.0358, 0.9105, 0.4876], ["O", 0.4682, 0.6134, 0.2608], ["O", 0.6601, 0.663, 0.7236], ["O", 0.9313, 0.1845, 0.8107], ["Si", 0.77, 0.4742, 0.348], ["O", 0.3104, 0.7177, 0.2917], ["Si", 0.4542, 0.1284, 0.8484], ["In", 0.9893, 0.772, 0.7946], ["O", 0.0032, 0.063, 0.2147], ["In", 0.921, 0.9246, 0.8827], ["Si", 0.9844, 0.9777, 0.5289], ["O", 0.5509, 0.6198, 0.8078], ["O", 0.7672, 0.1773, 0.4501], ["O", 0.2408, 0.7565, 0.9046], ["Si", 0.6321, 0.5679, 0.7702], ["O", 0.1527, 0.2204, 0.4182], ["O", 0.1945, 0.2526, 0.8118], ["O", 0.6799, 0.4561, 0.4608], ["O", 0.7242, 0.2269, 0.1962], ["O", 0.1122, 0.1246, 0.5458], ["O", 0.9754, 0.7815, 0.8709], ["Si", 0.4869, 0.2658, 0.3098], ["O", 0.1638, 0.7044, 0.6464], ["In", 0.5769, 0.5766, 0.3766], ["O", 0.4427, 0.3623, 0.2785], ["O", 0.5003, 0.9837, 0.5261], ["Si", 0.2206, 0.3917, 0.8435], ["O", 0.5495, 0.2454, 0.5338], ["O", 0.3044, 0.7532, 0.48], ["O", 0.4621, 0.9915, 0.8671], ["Si", 0.368, 0.8214, 0.8651], ["In", 0.8228, 0.4202, 0.8155], ["In", 0.5342, 0.6308, 0.6649], ["O", 0.562, 0.0415, 0.3908], ["O", 0.9147, 0.9482, 0.6634], ["O", 0.9454, 0.6566, 0.454], ["O", 0.2952, 0.7771, 0.8121], ["In", 0.3838, 0.9271, 0.4393], ["O", 0.9165, 0.4365, 0.4894], ["O", 0.037, 0.0548, 0.3332], ["Si", 0.7109, 0.848, 0.4822], ["O", 0.6167, 0.046, 0.6673], ["O", 0.8394, 0.4404, 0.3944], ["O", 0.501, 0.1963, 0.6972], ["O", 0.3087, 0.3351, 0.4942], ["O", 0.0282, 0.8729, 0.3955], ["In", 0.8613, 0.2264, 0.5141], ["Si", 0.0381, 0.1363, 0.7888], ["O", 0.4503, 0.1393, 0.7899], ["O", 0.0037, 0.2859, 0.3488], ["O", 0.9205, 0.8733, 0.5738], ["Si", 0.2698, 0.37, 0.4376], ["O", 0.1396, 0.2054, 0.648], ["O", 0.594, 0.377, 0.352], ["H", 0.0283, 0.0095, 0.1936], ["H", 0.6406, 0.9195, 0.2216], ["H", 0.1752, 0.3149, 0.2173], ["H", 0.6279, 0.1882, 0.2063], ["H", 0.2746, 0.1632, 0.8499], ["H", 0.6689, 0.2539, 0.8826], ["H", 0.1608, 0.7683, 0.8974], ["H", 0.6916, 0.6233, 0.8918]]}, "structure_after_r2scan": {"lattice_angstrom": [[11.0, 0.0, 0.0], [-5.5, 9.526, 0.0], [0.0, 0.0, 27.464]], "sites_fractional": [["Mo", 0.2368, 0.7414, 0.0511], ["S", 0.9037, 0.4085, 0.9937], ["S", 0.9036, 0.4086, 0.1076], ["Mo", 0.4028, 0.0748, 0.0509], ["S", 0.0705, 0.7404, 0.9941], ["S", 0.0696, 0.742, 0.1077], ["Mo", 0.2364, 0.2413, 0.0507], ["S", 0.9033, 0.9075, 0.9926], ["S", 0.9026, 0.9079, 0.1058], ["Mo", 0.4029, 0.5745, 0.051], ["S", 0.0708, 0.2426, 0.9938], ["S", 0.0688, 0.2407, 0.1074], ["Mo", 0.5706, 0.9092, 0.0517], ["S", 0.2369, 0.575, 0.9942], ["S", 0.2364, 0.5743, 0.108], ["Mo", 0.5693, 0.408, 0.0504], ["S", 0.2373, 0.0751, 0.9935], ["S", 0.2354, 0.0742, 0.1075], ["Mo", 0.735, 0.7402, 0.0499], ["S", 0.4028, 0.4083, 0.9937], ["S", 0.4032, 0.4075, 0.1076], ["Mo", 0.9027, 0.0757, 0.0496], ["S", 0.5677, 0.7428, 0.9946], ["S", 0.5703, 0.7406, 0.1079], ["Mo", 0.7368, 0.242, 0.0508], ["S", 0.4044, 0.9086, 0.9949], ["S", 0.4033, 0.9087, 0.1084], ["Mo", 0.9033, 0.5749, 0.0507], ["S", 0.5694, 0.2408, 0.9939], ["S", 0.5697, 0.242, 0.1073], ["Mo", 0.0706, 0.9079, 0.05], ["S", 0.7364, 0.5734, 0.9935], ["S", 0.7358, 0.5749, 0.1073], ["Mo", 0.0701, 0.4084, 0.0507], ["S", 0.7343, 0.0752, 0.9939], ["S", 0.7389, 0.0769, 0.1073], ["O", 0.8038, 0.0328, 0.3766], ["O", 0.8695, 0.0682, 0.8986], ["O", 0.0785, 0.3295, 0.8814], ["O", 0.5804, 0.262, 0.8649], ["O", 0.628, 0.6599, 0.8972], ["O", 0.7982, 0.8278, 0.2805], ["O", 0.5863, 0.735, 0.5201], ["Si", 0.2333, 0.361, 0.6406], ["In", 0.4632, 0.9922, 0.3213], ["O", 0.5636, 0.1863, 0.2842], ["Si", 0.3525, 0.4401, 0.2678], ["O", 0.7052, 0.1543, 0.5801], ["Si", 0.9141, 0.212, 0.8684], ["Si", 0.935, 0.7907, 0.4449], ["In", 0.1921, 0.072, 0.3856], ["O", 0.8744, 0.1592, 0.6555], ["O", 0.1119, 0.5503, 0.3508], ["O", 0.2815, 0.3666, 0.5837], ["O", 0.8406, 0.982, 0.5059], ["O", 0.3531, 0.4631, 0.8724], ["Si", 0.6948, 0.0394, 0.4141], ["O", 0.4573, 0.7427, 0.8707], ["In", 0.1269, 0.542, 0.4904], ["O", 0.2035, 0.4922, 0.8036], ["O", 0.823, 0.2894, 0.8723], ["O", 0.0851, 0.7553, 0.3043], ["Si", 0.1877, 0.7108, 0.3301], ["O", 0.254, 0.4217, 0.3155], ["Si", 0.4914, 0.617, 0.8618], ["O", 0.7133, 0.9284, 0.2061], ["O", 0.3327, 0.9125, 0.6927], ["O", 0.7052, 0.293, 0.7578], ["Si", 0.8014, 0.8456, 0.6176], ["Si", 0.2213, 0.6123, 0.621], ["O", 0.063, 0.3222, 0.5267], ["O", 0.9809, 0.9679, 0.8089], ["O", 0.7722, 0.7635, 0.4487], ["O", 0.0732, 0.795, 0.729], ["O", 0.2166, 0.4749, 0.4404], ["Si", 0.9292, 0.1138, 0.3371], ["O", 0.7755, 0.62, 0.3575], ["O", 0.8534, 0.0957, 0.283], ["O", 0.7192, 0.9337, 0.6036], ["O", 0.5281, 0.391, 0.7588], ["O", 0.4983, 0.691, 0.3558], ["O", 0.0429, 0.4026, 0.2648], ["Si", 0.978, 0.1022, 0.6758], ["In", 0.4731, 0.2804, 0.4699], ["O", 0.8185, 0.4468, 0.2989], ["O", 0.3967, 0.6958, 0.6236], ["Si", 0.5324, 0.1052, 0.5606], ["O", 0.2054, 0.6128, 0.5617], ["Si", 0.4599, 0.0465, 0.6674], ["O", 0.625, 0.8921, 0.4448], ["O", 0.0135, 0.1286, 0.7322], ["O", 0.2945, 0.0995, 0.8663], ["O", 0.0137, 0.5762, 0.8034], ["O", 0.1538, 0.4535, 0.642], ["O", 0.7675, 0.5821, 0.7966], ["Si", 0.1031, 0.4191, 0.3193], ["O", 0.3646, 0.4242, 0.6758], ["O", 0.6887, 0.6863, 0.6231], ["Si", 0.8242, 0.4779, 0.4517], ["In", 0.8289, 0.2954, 0.2589], ["In", 0.9415, 0.8126, 0.321], ["Si", 0.4626, 0.7241, 0.3014], ["Si", 0.1719, 0.6148, 0.7878], ["O", 0.417, 0.4048, 0.4169], ["Si", 0.5455, 0.2542, 0.7493], ["O", 0.2612, 0.3786, 0.219], ["O", 0.4367, 0.0618, 0.6093], ["Si", 0.1839, 0.7663, 0.7008], ["In", 0.4234, 0.7619, 0.5432], ["O", 0.5571, 0.8904, 0.2893], ["O", 0.2886, 0.8402, 0.3681], ["Si", 0.832, 0.9615, 0.2468], ["Si", 0.1826, 0.28, 0.5392], ["O", 0.2051, 0.6482, 0.7305], ["O", 0.3389, 0.0834, 0.4405], ["O", 0.3491, 0.1201, 0.3338], ["Si", 0.7254, 0.0695, 0.6287], ["O", 0.0252, 0.8999, 0.488], ["O", 0.4661, 0.6083, 0.2645], ["O", 0.6502, 0.6573, 0.7239], ["O", 0.9165, 0.1737, 0.8106], ["Si", 0.7625, 0.4635, 0.3493], ["O", 0.3051, 0.709, 0.2937], ["Si", 0.4405, 0.1171, 0.8452], ["In", 0.9786, 0.7626, 0.7962], ["O", 0.9836, 0.0256, 0.2196], ["In", 0.9168, 0.916, 0.8865], ["Si", 0.9722, 0.9654, 0.5294], ["O", 0.5373, 0.6058, 0.8075], ["O", 0.7583, 0.1674, 0.4514], ["O", 0.2388, 0.7554, 0.9054], ["Si", 0.6218, 0.559, 0.7701], ["O", 0.1443, 0.2079, 0.418], ["O", 0.1792, 0.2415, 0.8123], ["O", 0.669, 0.45, 0.4606], ["O", 0.7308, 0.2289, 0.1961], ["O", 0.099, 0.1125, 0.5469], ["O", 0.9696, 0.772, 0.8721], ["Si", 0.4812, 0.259, 0.3095], ["O", 0.1499, 0.6952, 0.646], ["In", 0.5742, 0.5708, 0.3801], ["O", 0.4373, 0.3555, 0.2782], ["O", 0.4917, 0.9716, 0.5261], ["Si", 0.2057, 0.3829, 0.8428], ["O", 0.5441, 0.2347, 0.5321], ["O", 0.2971, 0.7417, 0.4794], ["O", 0.4551, 0.9841, 0.8633], ["Si", 0.3596, 0.814, 0.8639], ["In", 0.8085, 0.4094, 0.8159], ["In", 0.5209, 0.6216, 0.6662], ["O", 0.5569, 0.0355, 0.3909], ["O", 0.9027, 0.9367, 0.663], ["O", 0.9362, 0.6472, 0.4542], ["O", 0.2798, 0.766, 0.812], ["In", 0.3787, 0.9177, 0.4396], ["O", 0.9038, 0.4274, 0.4912], ["O", 0.0308, 0.0469, 0.333], ["Si", 0.7001, 0.8369, 0.4821], ["O", 0.5997, 0.0291, 0.6664], ["O", 0.8291, 0.4278, 0.3962], ["O", 0.494, 0.1893, 0.6949], ["O", 0.2959, 0.3217, 0.4948], ["O", 0.0187, 0.863, 0.3955], ["In", 0.8492, 0.2189, 0.5157], ["Si", 0.0227, 0.1235, 0.79], ["O", 0.4391, 0.1305, 0.7866], ["O", 0.997, 0.2783, 0.3498], ["O", 0.907, 0.8592, 0.5738], ["Si", 0.2587, 0.3578, 0.438], ["O", 0.1248, 0.1958, 0.6485], ["O", 0.5865, 0.3683, 0.3525], ["H", 0.9821, 0.9892, 0.1876], ["H", 0.6241, 0.9057, 0.2205], ["H", 0.1709, 0.3745, 0.2212], ["H", 0.6335, 0.1987, 0.2026], ["H", 0.2585, 0.1486, 0.8469], ["H", 0.6488, 0.2451, 0.8823], ["H", 0.1566, 0.7643, 0.899], ["H", 0.6665, 0.598, 0.8968]]}, "definitions": "The barrier for holes is the channel's valence edge less the insulator's, and that for electrons is the insulator's conduction edge less the channel's. By our own rule, the glass's valence edge passes over one filled level for every 20 anions, which in oxides usually puts it 0.2 to 0.7 eV under the highest, and with nitrogen can put it further. Its conduction edge passes over up to as many empty levels that are spread over fewer than ten atoms.", "run_times": ["r²SCAN and HSE06 on the channel in our DFT code, 2 runs (3 to 12 atoms): 8 to 30 s each on 16 vCPUs (AMD EPYC, Intel Xeon).", "melt, quench and vibrations of the glass with PET-MAD, 6 runs (114 atoms): 982 to 2,433 s each on 4 vCPUs (AMD EPYC, Intel Xeon).", "r²SCAN relaxation of the glass in our DFT code, 6 runs (114 atoms): 169 to 871 s each on 16 vCPUs (AMD EPYC).", "levels of the glass in our DFT code, once with HSE06 and twice with dielectric-dependent PBE0, 6 runs (114 atoms): 224 to 429 s each on 16 vCPUs (AMD EPYC, Intel Xeon).", "melt and quench of the film with PET-MAD, 16 runs (143 atoms): 878 to 2,647 s each on 4 vCPUs (AMD EPYC, Intel Xeon).", "relaxation of the sheet on the film with PET-MAD and D3, 16 runs (179 atoms): 324 to 629 s each on 4 vCPUs (AMD EPYC).", "r²SCAN+rVV10 relaxation of the stack in our DFT code, 16 runs (179 atoms): 56 to 141 s each on 16 vCPUs (AMD EPYC, Intel Xeon)."]}